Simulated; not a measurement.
{"material": "ZrO2 with Gd on 12.5% of the cation sites, Ge on 6.25% of the cation sites and compensating vacancies on 3.12% of the O sites, stress-free", "wanted": "its permittivity, stiffness and piezoelectric constants", "series": ["Fluorite oxides with 4 Gd on cation sites, 2 Ge on cation sites and 2 anion vacancies, in a cell of 32 formula units, stress-free: the host changes", "ZrO2 with 4 X on cation sites, 2 Ge on cation sites and 2 anion vacancies, in a cell of 32 formula units, stress-free: the element X changes", "ZrO2 with 4 Gd on cation sites, 2 X on cation sites and 2 anion vacancies, in a cell of 32 formula units, stress-free: the element X changes", "ZrO2 with 2n Gd on cation sites, n Ge on cation sites and n anion vacancies, in a cell of 32 formula units, stress-free: the number n changes"], "method": "Plane-wave PAW DFT in our DFT code, at 0 K, in a neutral periodic cell of 32 formula units, Zr26Gd4Ge2O62, with a smooth cutoff centred at 570 eV (510 in HSE06). Structures were searched with the learned potential PET-MAD, and relaxed on the forces of r²SCAN+rVV10. The cations are in one fixed quasi-random arrangement. Vacancies and guest anions are on the lowest sites that a search of each stress-free phase found. The search for the tetragonal phase leans against forms in which Hf and Zr lose their eighth bond, so such a form can lie lower. The cell's edges are relaxed and its angles held, but for the monoclinic one. The 4f shell of Gd is held in the core. Values in r²SCAN, PBEsol, LDA and HSE06 are each relaxed again in that functional, on its own lattice. Gaps are between the last filled and the first empty level on four k-points that include Γ, after a search for lower electronic states. Optical permittivities and Born charges are by perturbation theory, on k-points that our DFT code refines. The ions' harmonic response, the stiffness and the Berry phases are by finite differences on the k-point (¼, ¼, ¼), and in HSE06 on those four points.", "definitions": "Permittivities are relative and at fixed strain, stiffnesses are at fixed field, and piezoelectric constants are the proper ones. All are those of one domain, with no part from moving walls, hopping defects or a change of phase. Axes 1, 2 and 3 are x, y and z, which lie along or near each cell's a, b and c. In the polar phase a is the long axis, and c points along the polarisation as counted from the fluorite structure. The tetragonal phase has a cell like the fluorite's, and its fourfold axis is that of its largest shift, which is usually a. d33f is along c, with the plane across it clamped. A mean is a third of the trace. The effective polar frequency is that at which one vibration with all the Born charges' strength would give the ions' part of the permittivity. The shifts are means along axis 3, for a field or a strain along it, and linearity is tested only there. Coordinations are Hoppe's effective ones.", "known_errors": ["Mean errors of r²SCAN+rVV10 against measurements at room temperature, with marks that were set beforehand: monoclinic and polar fluorites' static permittivity, 17% on 4 values (mark 25%); bulk yttria-stabilised zirconia's static permittivity, 21% on 4 values (mark 20%) and 44% on 1 change with doping, which misses; doped tetragonal and cubic films' static permittivity, 41% on 6 values (mark 25%), which misses; yttria-stabilised zirconia's optical permittivity, 9% on 1 value (mark 10%).", "For HfO2 and its alloys alone, the sizes were off by these amounts: static permittivity −31 to +145% (8 values).", "For ZrO2 and its alloys alone, the sizes were off by these amounts: static permittivity −11 to +27% (6 values); optical permittivity +9% (1 value).", "Laboratories differ by up to about half on these permittivities. Stiffnesses, piezoelectric constants, strained films and uncompensated vacancies weren't checked against measurements.", "Against denser k-meshes, in one or two doped cells, the semilocal permittivities, stiffnesses and e33 moved by 0.2% at most, and the shears' e by under 2%, but the one k-point splits tetragonal HfO2's two equal principal values by up to 6%.", "In 16 polar cells VASP, along our DFT code's patterns of shifts, differed on average by 2.9% in the ions' part of ε33, 3.7% in e33 and 0.6% in C33.", "In 3 doped hafnias, the standard deviation between two or three quasi-random arrangements was 0 to 2% in the monoclinic phase's mean static permittivity, 1 to 5% in the polar one's, 18 to 39% in the tetragonal one's and 7 to 43% in e33.", "In 5 doped zirconias, the standard deviation between two or three quasi-random arrangements was 0 to 1% in the monoclinic phase's mean static permittivity, 1 to 10% in the polar one's, 2 to 7% in the tetragonal one's and 3 to 32% in e33."], "doubts": ["Some of these results are doubtful; see the notes after them."], "phases": {"polar orthorhombic (Pca2₁)": {"mean_static_permittivity": {"r²SCAN+rVV10": 31.5, "r²SCAN": 33.1, "PBEsol": 34.2, "LDA": 29.6, "HSE06": 31.1}, "static_permittivity_11_22_33": {"r²SCAN+rVV10": [21.7, 28.2, 44.7], "r²SCAN": [22.3, 29.4, 47.4], "PBEsol": [23.1, 30.4, 49.1], "LDA": [21.7, 27.6, 39.5], "HSE06": [21.7, 28.3, 43.4]}, "mean_optical_permittivity": {"r²SCAN+rVV10": 4.83, "r²SCAN": 4.81, "PBEsol": 5.27, "LDA": 5.26, "HSE06": 4.48}, "e33_C_per_m2": {"r²SCAN+rVV10": -0.65, "r²SCAN": -0.5, "PBEsol": -0.74, "LDA": -1.11, "HSE06": -0.57}, "e31_C_per_m2": {"r²SCAN+rVV10": 1.17, "r²SCAN": 0.97, "PBEsol": 1.41, "LDA": 0.65, "HSE06": 0.27}, "e32_C_per_m2": {"r²SCAN+rVV10": -0.57, "r²SCAN": -0.62, "PBEsol": -0.54, "LDA": -0.63, "HSE06": -0.67}, "e15_C_per_m2": {"r²SCAN+rVV10": 0.11, "r²SCAN": 0.09, "PBEsol": 0.1, "LDA": 0.18, "HSE06": 0.05}, "e24_C_per_m2": {"r²SCAN+rVV10": 0.73, "r²SCAN": 0.83, "PBEsol": 0.82, "LDA": 0.77, "HSE06": 0.73}, "d33_pm_per_V": {"r²SCAN+rVV10": -2.7, "r²SCAN": -2.2, "PBEsol": -3.7, "LDA": -3.7, "HSE06": -1.8}, "d31_pm_per_V": {"r²SCAN+rVV10": 6.1, "r²SCAN": 5.7, "PBEsol": 7.7, "LDA": 4.1, "HSE06": 2.6}, "d32_pm_per_V": {"r²SCAN+rVV10": -2.7, "r²SCAN": -2.7, "PBEsol": -2.9, "LDA": -1.9, "HSE06": -2.0}, "d15_pm_per_V": {"r²SCAN+rVV10": 2.4, "r²SCAN": 1.9, "PBEsol": 2.3, "LDA": 3.7, "HSE06": 1.2}, "d24_pm_per_V": {"r²SCAN+rVV10": 11.9, "r²SCAN": 15.0, "PBEsol": 15.0, "LDA": 12.6, "HSE06": 12.9}, "d33f_pm_per_V": {"r²SCAN+rVV10": -1.95, "r²SCAN": -1.56, "PBEsol": -2.53, "LDA": -3.24, "HSE06": -1.78}, "C11_C22_C33_GPa": {"r²SCAN+rVV10": [297, 363, 346], "r²SCAN": [278, 355, 343], "PBEsol": [284, 349, 332], "LDA": [331, 375, 348], "HSE06": [272, 361, 348]}, "C23_C13_C12_GPa": {"r²SCAN+rVV10": [118, 99, 119], "r²SCAN": [115, 92, 111], "PBEsol": [115, 98, 117], "LDA": [125, 111, 133], "HSE06": [113, 85, 105]}, "C44_C55_C66_GPa": {"r²SCAN+rVV10": [61, 59, 80], "r²SCAN": [58, 56, 80], "PBEsol": [56, 56, 77], "LDA": [61, 60, 80], "HSE06": [59, 55, 82]}, "Hill_bulk_and_shear_moduli_GPa": {"r²SCAN+rVV10": [185, 81], "r²SCAN": [177, 79], "PBEsol": [179, 76], "LDA": [198, 82], "HSE06": [174, 80]}, "gap_eV": {"r²SCAN+rVV10": 4.24, "r²SCAN": 4.26, "PBEsol": 3.68, "LDA": 3.69, "HSE06": 5.4}, "lattice_constants_A": {"r²SCAN+rVV10": [5.264, 5.114, 5.138], "r²SCAN": [5.284, 5.125, 5.153], "PBEsol": [5.25, 5.103, 5.127], "LDA": [5.198, 5.067, 5.086], "HSE06": [5.272, 5.111, 5.141]}, "what_explains_them_in_r²SCAN+rVV10": {"volume_per_cation_site_A3": 34.58, "density_g_per_cm3": 6.21, "by_element": {"Gd": {"coordination": 6.9, "bond_A": 2.322, "bader_charge_e": 2.22, "mean_born_charge_e": 4.06, "shift_against_O_pm_per_MV_per_cm": 2.29, "shift_against_O_pm_per_percent_of_strain": -1.72}, "Zr": {"coordination": 6.4, "bond_A": 2.137, "bader_charge_e": 2.68, "mean_born_charge_e": 5.31, "shift_against_O_pm_per_MV_per_cm": 1.81, "shift_against_O_pm_per_percent_of_strain": -0.43}, "Ge": {"coordination": 4.4, "bond_A": 1.825, "bader_charge_e": 2.47, "mean_born_charge_e": 3.93, "shift_against_O_pm_per_MV_per_cm": 1.45, "shift_against_O_pm_per_percent_of_strain": -1.23}, "O": {"coordination": 3.1, "bond_A": 2.111, "bader_charge_e": -1.35, "mean_born_charge_e": -2.62}}, "largest_shear_stress_that_the_held_shape_leaves_GPa": 1.7, "anions'_mean_polar_shift_A": 0.218, "vacancies'_and_guest_anions'_sites": [{"what": "anion vacancy", "bonded_sites": ["Ge", "Zr", "Zr"], "nearest_dopant_A": 2.2, "nearest_vacancy_A": 3.0}, {"what": "anion vacancy", "bonded_sites": ["Ge", "Ge", "Zr"], "nearest_dopant_A": 2.1, "nearest_vacancy_A": 3.0}], "effective_polar_frequency_per_cm": 251, "ions'_part_of_the_permittivity_33": {"linear": 39.8, "between fields of ±1 MV/cm": 39.6}, "with_the_ions_clamped": {"e33_C_per_m2": 0.47, "C33_GPa": 415}, "ions'_part_of_e33_C_per_m2": {"linear": -1.12, "between strains of ±0.5%": -1.14}}}, "tetragonal (P4₂/nmc)": {"mean_static_permittivity": {"r²SCAN+rVV10": 30.9, "r²SCAN": 32.7, "PBEsol": 33.0, "LDA": 30.2, "HSE06": 32.2}, "static_permittivity's_principal_values": {"r²SCAN+rVV10": [26.3, 30.6, 35.7], "r²SCAN": [27.2, 32.9, 38.0], "PBEsol": [27.9, 31.9, 39.3], "LDA": [26.0, 28.9, 35.8], "HSE06": [27.4, 30.1, 39.0]}, "mean_optical_permittivity": {"r²SCAN+rVV10": 4.89, "r²SCAN": 4.87, "PBEsol": 5.34, "LDA": 5.33, "HSE06": 4.54}, "Hill_bulk_and_shear_moduli_GPa": {"r²SCAN+rVV10": [198, 64]}, "gap_eV": {"r²SCAN+rVV10": 4.29, "r²SCAN": 4.31, "PBEsol": 3.81, "LDA": 3.83, "HSE06": 5.48}, "lattice_constants_A": {"r²SCAN+rVV10": [5.168, 5.154, 5.11], "r²SCAN": [5.185, 5.167, 5.122], "PBEsol": [5.151, 5.14, 5.097], "LDA": [5.102, 5.096, 5.056], "HSE06": [5.168, 5.151, 5.108]}, "share_of_Hf_and_Zr_with_eight_bonds_of_those_that_vacancies_allow": {"r²SCAN+rVV10": 0.77, "r²SCAN": 0.72, "PBEsol": 0.77, "LDA": 0.82, "HSE06": 0.72}, "what_explains_them_in_r²SCAN+rVV10": {"volume_per_cation_site_A3": 34.03, "density_g_per_cm3": 6.311, "by_element": {"Gd": {"coordination": 7.6, "bond_A": 2.345, "bader_charge_e": 2.22, "mean_born_charge_e": 4.04, "shift_against_O_pm_per_MV_per_cm": 0.85}, "Zr": {"coordination": 6.6, "bond_A": 2.148, "bader_charge_e": 2.69, "mean_born_charge_e": 5.36, "shift_against_O_pm_per_MV_per_cm": 1.31}, "Ge": {"coordination": 4.0, "bond_A": 1.785, "bader_charge_e": 2.49, "mean_born_charge_e": 3.88, "shift_against_O_pm_per_MV_per_cm": 0.51}, "O": {"coordination": 3.1, "bond_A": 2.119, "bader_charge_e": -1.35, "mean_born_charge_e": -2.63}}, "largest_shear_stress_that_the_held_shape_leaves_GPa": 0.8, "anions'_mean_tetragonal_shift_along_a_b_c_A": [0.17, 0.14, 0.04], "vacancies'_and_guest_anions'_sites": [{"what": "anion vacancy", "bonded_sites": ["Ge", "Zr", "Zr", "Zr"], "nearest_dopant_A": 2.4, "nearest_vacancy_A": 5.7}, {"what": "anion vacancy", "bonded_sites": ["Zr", "Zr", "Zr", "Zr"], "nearest_dopant_A": 4.0, "nearest_vacancy_A": 5.7}], "effective_polar_frequency_per_cm": 256, "ions'_part_of_the_permittivity_33": {"linear": 30.0, "between fields of ±1 MV/cm": 30.0}}}, "monoclinic (P2₁/c)": {"mean_static_permittivity": {"r²SCAN+rVV10": 19.3, "r²SCAN": 19.6, "PBEsol": 19.9, "LDA": 18.7, "HSE06": 19.1}, "static_permittivity's_principal_values": {"r²SCAN+rVV10": [16.8, 19.6, 21.4], "r²SCAN": [17.1, 20.1, 21.8], "PBEsol": [17.4, 20.3, 21.9], "LDA": [16.5, 19.0, 20.5], "HSE06": [16.7, 19.5, 21.1]}, "mean_optical_permittivity": {"r²SCAN+rVV10": 4.68, "r²SCAN": 4.65, "PBEsol": 5.07, "LDA": 5.07, "HSE06": 4.34}, "Hill_bulk_and_shear_moduli_GPa": {"r²SCAN+rVV10": [182, 77]}, "gap_eV": {"r²SCAN+rVV10": 3.91, "r²SCAN": 3.95, "PBEsol": 3.44, "LDA": 3.4, "HSE06": 5.08}, "lattice_constants_A": {"r²SCAN+rVV10": [5.379, 5.2, 5.154], "r²SCAN": [5.396, 5.215, 5.169], "PBEsol": [5.364, 5.193, 5.158], "LDA": [5.317, 5.153, 5.117], "HSE06": [5.382, 5.207, 5.155]}, "what_explains_them_in_r²SCAN+rVV10": {"angles_deg": [90.0, 90.0, 98.0], "volume_per_cation_site_A3": 35.69, "density_g_per_cm3": 6.016, "by_element": {"Gd": {"coordination": 6.4, "bond_A": 2.29, "bader_charge_e": 2.2, "mean_born_charge_e": 3.98, "shift_against_O_pm_per_MV_per_cm": 0.62}, "Zr": {"coordination": 6.3, "bond_A": 2.128, "bader_charge_e": 2.67, "mean_born_charge_e": 5.2, "shift_against_O_pm_per_MV_per_cm": 0.61}, "Ge": {"coordination": 5.7, "bond_A": 1.906, "bader_charge_e": 2.55, "mean_born_charge_e": 4.44, "shift_against_O_pm_per_MV_per_cm": 0.55}, "O": {"coordination": 3.2, "bond_A": 2.119, "bader_charge_e": -1.34, "mean_born_charge_e": -2.58}}, "largest_shear_stress_that_the_held_shape_leaves_GPa": 0.6, "vacancies'_and_guest_anions'_sites": [{"what": "anion vacancy", "bonded_sites": ["Zr", "Zr", "Zr"], "nearest_dopant_A": 3.7, "nearest_vacancy_A": 3.9}, {"what": "anion vacancy", "bonded_sites": ["Gd", "Zr", "Zr"], "nearest_dopant_A": 2.0, "nearest_vacancy_A": 3.9}], "effective_polar_frequency_per_cm": 333, "ions'_part_of_the_permittivity_33": {"linear": 15.0, "between fields of ±1 MV/cm": 15.0}}}}, "changes": {"from": "ZrO2, stress-free", "the polar phase's mean static permittivity": {"r²SCAN+rVV10": 6.5, "r²SCAN": 7.3, "PBEsol": 7.8, "LDA": 5.1, "HSE06": 6.3, "methods_agree_on_the_sign": "yes"}, "the polar phase's e33, in C/m²": {"r²SCAN+rVV10": 1.01, "r²SCAN": 0.98, "PBEsol": 0.82, "LDA": 0.67, "HSE06": 0.84, "methods_agree_on_the_sign": "yes"}, "the polar phase's d33 with its plane clamped, in pm/V": {"r²SCAN+rVV10": 2.48, "r²SCAN": 2.34, "PBEsol": 1.76, "LDA": 1.52, "HSE06": 1.78, "methods_agree_on_the_sign": "yes"}, "the tetragonal phase's mean static permittivity": {"r²SCAN+rVV10": -17.8, "r²SCAN": -24.1, "PBEsol": -18.5, "LDA": -10.0, "HSE06": -20.1, "methods_agree_on_the_sign": "yes"}, "the monoclinic phase's mean static permittivity": {"r²SCAN+rVV10": -0.5, "r²SCAN": -0.5, "PBEsol": -0.7, "LDA": -0.8, "HSE06": -0.1, "methods_agree_on_the_sign": "too close to tell"}}, "r²SCAN+rVV10_structure_of_the_polar_phase": {"cell_A": [[10.527, 0.0, 0.0], [0.0, 10.228, 0.0], [0.0, 0.0, 10.277]], "fractional_positions": {"Gd": "0.9898 0.9968 0.9978; 0.4954 0.5064 0.4977; 0.5081 0.2553 0.2482; 0.2573 0.4996 0.7528", "Zr": "0.9858 0.9946 0.5004; 0.9974 0.7568 0.7531; 0.0067 0.7577 0.2616; 0.0000 0.4921 0.0081; 0.0086 0.4885 0.4880; 0.0183 0.2548 0.7433; 0.0179 0.2502 0.2479; 0.7633 0.9982 0.7431; 0.7637 0.9964 0.2445; 0.7436 0.7550 0.0034; 0.7251 0.7784 0.4911; 0.7658 0.4873 0.2564; 0.7335 0.2610 0.0039; 0.7375 0.2597 0.4966; 0.4809 0.9892 0.9952; 0.4846 0.9986 0.5048; 0.5131 0.7572 0.2425; 0.4853 0.4948 0.0014; 0.5136 0.2619 0.7515; 0.2620 0.9880 0.7551; 0.2667 0.9881 0.2562; 0.2232 0.7580 0.0044; 0.2313 0.7576 0.5049; 0.2584 0.4978 0.2460; 0.2405 0.2581 0.0016; 0.2464 0.2550 0.4988", "Ge": "0.7692 0.4532 0.7584; 0.5068 0.7533 0.7418", "O": "0.8525 0.8589 0.8699; 0.8788 0.8513 0.6167; 0.8590 0.8679 0.3731; 0.8789 0.8463 0.1278; 0.8241 0.6125 0.7979; 0.9038 0.6101 0.3637; 0.8319 0.5958 0.0797; 0.8663 0.3571 0.8710; 0.8896 0.3906 0.6289; 0.8754 0.3581 0.3773; 0.8875 0.3606 0.1281; 0.9301 0.0929 0.8054; 0.8269 0.1020 0.5746; 0.9362 0.0894 0.3233; 0.8194 0.1049 0.0837; 0.6029 0.8487 0.8528; 0.6427 0.9220 0.6034; 0.6106 0.8883 0.3656; 0.6367 0.8977 0.1094; 0.5995 0.6737 0.6173; 0.6618 0.6460 0.3477; 0.5808 0.6560 0.0746; 0.6259 0.4087 0.8706; 0.6551 0.3949 0.6369; 0.6331 0.3907 0.3743; 0.6378 0.3999 0.1202; 0.6824 0.1574 0.8226; 0.5664 0.1711 0.5696; 0.6868 0.1474 0.3345; 0.5714 0.1577 0.0541; 0.3468 0.8676 0.8912; 0.4003 0.8542 0.6465; 0.3597 0.8510 0.3866; 0.3855 0.8580 0.1308; 0.4413 0.6188 0.8269; 0.3242 0.6113 0.5798; 0.4152 0.6034 0.3047; 0.3193 0.5966 0.0604; 0.3780 0.3585 0.8778; 0.3882 0.3506 0.6256; 0.3561 0.3686 0.3735; 0.3766 0.3695 0.1197; 0.4335 0.0902 0.8210; 0.3176 0.0821 0.5779; 0.4267 0.0788 0.3340; 0.3276 0.0944 0.0822; 0.1131 0.8753 0.8663; 0.1293 0.8847 0.6276; 0.1104 0.8875 0.3771; 0.1361 0.8807 0.1329; 0.1054 0.6300 0.8767; 0.0611 0.6384 0.6090; 0.1545 0.6355 0.3652; 0.0799 0.6355 0.1242; 0.1087 0.3755 0.8778; 0.1388 0.3811 0.6143; 0.1177 0.3843 0.3650; 0.1363 0.3939 0.1192; 0.1796 0.1483 0.8311; 0.0739 0.1535 0.5727; 0.1846 0.1512 0.3286; 0.0836 0.1638 0.0841"}}, "notes_on_the_results": {"doubts": ["In every method the polar cell lies 28 to 31% of the way from the pure phase to the tetragonal phase, so its piezoelectric constants can be far from an undistorted one's.", "The methods disagree widely on the polar phase's e33, in C/m²: from -1.11 to -0.5.", "In r²SCAN+rVV10, r²SCAN, PBEsol and HSE06 the tetragonal cell has distorted with the cell's own period, and only 72 to 77% of the Hf and Zr that could have eight bonds keep them. That can halve its permittivity."]}, "run_times": ["one phase's search with PET-MAD, and its r²SCAN+rVV10 relaxations in our DFT code, 6 runs (94 atoms): 1,550 to 8,791 s each on 4 vCPUs (AMD EPYC).", "r²SCAN+rVV10 relaxations and responses to fields and strains, for 3 phases, in our DFT code (94 atoms): 5,610 s on 16 vCPUs (AMD EPYC 9755).", "the phases relaxed again in r²SCAN, in our DFT code, with steps from PET-MAD (94 atoms): 123 s on 8 vCPUs (AMD EPYC).", "r²SCAN relaxations and responses to fields and strains, for 3 phases, in our DFT code (94 atoms): 1,992 s on 16 vCPUs (Intel Xeon).", "the phases relaxed again in PBEsol, in our DFT code, with steps from PET-MAD (94 atoms): 357 s on 8 vCPUs (Intel Xeon).", "PBEsol relaxations and responses to fields and strains, for 3 phases, in our DFT code (94 atoms): 4,583 s on 16 vCPUs (Intel Xeon).", "the phases relaxed again in LDA, in our DFT code, with steps from PET-MAD (94 atoms): 109 s on 8 vCPUs (AMD EPYC).", "LDA relaxations and responses to fields and strains, for 3 phases, in our DFT code (94 atoms): 3,341 s on 16 vCPUs (Intel Xeon).", "HSE06 relaxations and responses to fields and strains, for 3 phases, in our DFT code (94 atoms): 409 s on one H100."]}